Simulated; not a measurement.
{"formula": "PdF4", "space_group": "Fdd2", "property": "surface energy and band edges", "of": {"face": "(0 1 0)", "termination": "half a plane of F, with half a plane of F at 0.65 Å and Pd at 1.49 Å beneath it as cut"}, "method": {"name": "r²SCAN on a slab, with HSE06 for the band edges that are marked so", "program": "dft", "known_error": "In our tests on ten faces, ionisation energies were on average 0.4 eV off in HSE06 and 0.8 in r²SCAN, and up to 1.1 and 1.7 too low (MgO), and seven faces' affinities 0.3 and 0.4 eV off on average, and up to 0.9 and 1.2; the surface energy is untested."}, "notes": ["The band edges are the crystal's own, and leave out the face's states in the gap.", "The cut isn't flat, but goes round some atoms.", "The cut breaks 7.5 Pd–F (2.02 Å) bonds per nm², for the two new faces together.", "The slab is bare and stoichiometric. A learned potential (PET-OMat) chose its cut and starting positions, from which r²SCAN relaxed it, with its middle held. A reconstruction may have been missed.", "The remaining notes are on the crystal's structure and ground state.", "In our tests on compounds of Rh, Ir, Pd, Pt or Au with oxygen or a halogen, the gap in r²SCAN was typically 30 to 50% narrower than HSE06's, which may itself be too wide."], "caution": "Some of these results are doubtful; see the notes after them.", "structure": {"cell": {"a": 9.16, "b": 9.426, "c": 5.794}, "sites": [["Pd", "8a", 0, 0, 0], ["F", "16b", 0.1132, 0.0895, 0.7807], ["F", "16b", 0.1144, 0.0915, 0.2589]], "relaxed_in": "r²SCAN", "starting_structure": "a measured one from the Crystallography Open Database", "slab": {"atoms": 50, "thickness_A": 23.6, "surface_cell": {"a": 5.42, "b": 5.42, "gamma": 115.4}}}, "values": {"surface_energy_J_per_m2": 0.38, "ionisation_energy_eV": 10.94, "electron_affinity_eV": 9.65, "ionisation_energy_hse06_eV": 12.78, "electron_affinity_hse06_eV": 9.8, "gap_at_face_eV": 0.47, "filled_surface_states_above_valence_top_eV": 0.68, "empty_surface_states_below_conduction_bottom_eV": 0.14, "tensile_surface_stress_averaged_over_directions_N_per_m": 0.8, "outer_atoms_move_out_from_slab_middle_A": {"F": -0.49}}, "ground_state": {"method": "r²SCAN", "program": "dft", "energy_above_hull_meV_per_atom": 0, "magnetic_order": "none"}, "notes_on_the_results": {"notes": ["The electron affinity lies outside the usual range, so it may be wrong.", "Relaxing forms new Pd–F bonds of 1.84 Å in place of severed ones.", "It moves F atoms by up to 3.1 Å, so the values are of a face that has rearranged, and may no longer end as it was cut.", "HSE06 changes the step in potential across the face by 0.6 eV, far more than usual, so its band edges are less sure."]}, "run_times": {"this_property": ["The learned potential PET-OMat, first guess at the structure, which DFT may not use (10 atoms): 9 s on 4 vCPUs (Intel Xeon).", "The learned potential PET-OMat, screening and relaxations of candidate slabs, 4 runs (at most 128 atoms): from 68 s (1 face) to 6.5 min (13 faces) on 16 vCPUs (Intel Xeon), summing to 11 min.", "r²SCAN single point, 9 runs: from 28 s (30 atoms, 36 k-points, cell with vacuum) to 5.0 min (80 atoms, 60 k-points, cell with vacuum) on 16 vCPUs (AMD EPYC), summing to 15 min.", "r²SCAN single point, 5 runs: from 16 s (10 atoms, 120 k-points) to 25 s (30 atoms, 9 k-points, cell with vacuum) on 4 vCPUs (AMD EPYC), summing to 1.7 min.", "r²SCAN relaxation in a fixed cell, 3 runs (cell with vacuum): from 17 s (30 atoms, 9 k-points, 6 steps) to 96 s (50 atoms, 25 k-points, 7 steps) on 16 vCPUs (AMD EPYC), summing to 2.2 min.", "r²SCAN single point with band energies (50 atoms, 36 k-points, bands at 38 k-points, cell with vacuum): 2.0 min on 16 vCPUs (AMD EPYC).", "r²SCAN single point with band energies, 2 runs (10 atoms, bands at 1 k-point): 10 s (4×4×4 k-mesh) and 13 s (5×5×5 k-mesh) on 4 vCPUs (AMD EPYC).", "HSE06 single point with band energies (10 atoms, 5×5×5 k-mesh, bands at 3 k-points): 24 s on 16 vCPUs (AMD EPYC).", "HSE06 single point (30 atoms, 9 k-points, cell with vacuum): 4.3 min on 16 vCPUs (AMD EPYC).", "Together these used 9.6 vCPU-hours.", "These runs were for 4 cuts of its faces together."]}}